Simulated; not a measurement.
{"formula": "CuCd2F6", "space_group": "P4_2/mnm", "property": "relaxed structure and formation energy", "method": {"name": "r²SCAN+U (U = 3 eV on Cu)", "program": "dft", "known_error": "On oxides, oxysalts and halides of mono- and divalent Cu in our tests, each left out of the fit of its elements' energies, it missed measured formation enthalpies by 0.02 eV per atom on average. Its competing phases and elements may have used any of our builds. Put on one zero, their energies agreed within 0.13 meV per atom in nine of ten, but about one magnetic run in fifty ended in another state."}, "notes": ["A learned potential took the relaxation's first steps, and DFT finished it. No distortion of lower symmetry was looked for, except any that an order of spins or orbitals brings, so the crystal may be unstable against one.", "The hull is built from a list of measured and predicted phases of these elements, in the same method. Most of those were relaxed by a learned potential and then loosely by DFT, which in a few left the potential's cell as it was.", "The energies of the metals with a U, and of O₂, F₂ and Cl₂, each have a shift that is fitted to measured formation enthalpies.", "A label such as F1 counts that element's sites, in the structure's order.", "The formation energy is relative to Cu's fitted energy, hcp Cd and F₂'s fitted energy.", "Our list of phases has no other structure of this formula, so none was compared.", "Its gap is called direct or indirect in the zone of the magnetic cell, which is twice as large as the crystal's primitive cell and folds its bands.", "In our tests on five chlorides and bromides, the gap in r²SCAN with a U was up to 1.5 eV too narrow. We have tested no fluoride, whose gap may be several eV too narrow.", "r²SCAN+U can choose the wrong magnetic order, or give one to a crystal that really has none."], "caution": "Some of these results are doubtful; see the notes after them.", "values": {"formation_energy_eV_per_atom": -2.248, "energy_above_hull_meV_per_atom": 57, "band_gap_eV": 2.81, "gap_is_direct": false, "least_direct_gap_eV": 2.82, "density_g_per_cm3": 5.4, "volume_Å3_per_atom": 13.76, "magnetic_order": "antiferromagnetic", "kind_of_order_is_decided_in_this_method": true, "net_moment_μB_per_formula_unit": 0.0, "dimensions_of_bonding": 3, "is_polar": false, "nearest_neighbours_Å": {"Cu–F": 1.93, "Cd–F": 2.16}, "neighbours": {"Cu": "6 F (2 at 1.93 and 4 at 2.08 Å) [CuF₆ octahedron, angles 78 to 102°]", "Cd": "6 F (2 at 2.16, 2 at 2.24 and 2 at 2.30 Å) [CdF₆ octahedron, angles 71 to 102°]", "F1": "1 Cu at 1.93 Å and 2 Cd at 2.30 Å", "F2": "1 Cu at 2.08 Å and 2 Cd at 2.16 and 2.24 Å"}, "shortest_distances_of_other_pairs_Å": {"Cd–Cd": 3.4, "Cu–Cd": 3.44}, "lowest_mixture_of_other_formulas": [{"formula": "CuCdF4", "space_group": "I4/mcm", "share_of_atoms": 0.667, "formation_energy_eV_per_atom": -2.203, "structure_is_from": "the Materials Project"}, {"formula": "CdF2", "space_group": "Fm-3m", "share_of_atoms": 0.333, "formation_energy_eV_per_atom": -2.509, "structure_is_from": "the Materials Project"}], "energy_above_that_mixture_meV_per_atom": 57}, "structure": {"cell": {"a": 4.907, "c": 10.287}, "sites": [["Cu", "2a", 0, 0, 0], ["Cd", "4e", 0, 0, 0.3347], ["F", "4f", 0.2777, 0.2777, 0], ["F", "8j", 0.3111, 0.3111, 0.3425]], "relaxed_in": "r²SCAN+U (U = 3 eV on Cu)", "before_relaxation": {"source": "a calculated one from the Alexandria database", "space_group": "P4_2/mnm", "cell": {"a": 5.028, "c": 10.314}, "sites": [["Cu", "2a", 0, 0, 0], ["Cd", "4e", 0, 0, 0.3344], ["F", "4f", 0.2843, 0.2843, 0], ["F", "8j", 0.3128, 0.3128, 0.3448]]}}, "notes_on_the_results": {"notes": ["The lowest orders that were compared lie within 1 meV per magnetic atom of each other, so in this method the crystal would order only below about 10 K, if at all, unless other pairs of spins couple more strongly.", "Through its 6 F, Cu shares edges with 2 Cd, and corners with 8 Cd. Through its 6 F, Cd shares edges with 1 Cu and 1 Cd, and corners with 4 Cu and 4 Cd (Cd–F–Cd 124°).", "Occupations of the d shells' natural orbitals, out of 1 for each spin, with U = 3 eV on Cu: Cu, majority 1.00, 0.99 × 4 and minority 1.00 × 2, 0.99 × 2, 0.18.", "The electrons with a U may settle in several states, and this is the lowest that a search found in this cell."]}, "run_times": {"relaxation_and_ground_state": ["The learned potential PET-MAD, first guess at the structure, which DFT may not use (18 atoms): 16 s on 4 vCPUs (AMD EPYC).", "r²SCAN+U single point, 11 runs: from 12 s (18 atoms, 32 k-points, light settings) to 81 s (36 atoms, 12 k-points, spin-polarised, light settings) on 4 vCPUs (Intel Xeon), summing to 7.2 min.", "r²SCAN+U single point, 3 runs (spin-polarised): from 20 s (18 atoms, 192 k-points) to 89 s (36 atoms, 96 k-points) on 16 vCPUs (Intel Xeon), summing to 2.5 min.", "r²SCAN+U search for the lowest filling of the orbitals, 2 runs (spin-polarised, light settings): 61 s (36 atoms, 6 k-points) and 2.5 min (18 atoms, 18 k-points) on 4 vCPUs (Intel Xeon).", "r²SCAN+U relaxation (18 atoms, 75 k-points, spin-polarised, 5 steps): 14 s on 16 vCPUs (Intel Xeon).", "r²SCAN+U single point with band energies, 3 runs (36 atoms, 96 k-points, spin-polarised): from 1.8 min (bands at 15 k-points) to 2.9 min (bands at 59 k-points) on 16 vCPUs (Intel Xeon), summing to 6.9 min.", "Together these used 3.3 vCPU-hours."]}}